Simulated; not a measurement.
{"formula": "Sr8Rh3NbO16", "space_group": "I-42m", "property": "electronic permittivity and Born charges", "method": {"name": "HSE06 perturbation theory, with the ions held, on the structure from r²SCAN", "program": "dft", "known_error": "In our tests of HSE06 on 15 magnetic insulators, beside four in which it gave no value or didn't finish, the electronic permittivity was typically 6% from the measured one, and no crystal's mean error was much over 10%, except in two compounds of Eu, whose values were 20 and 51% too high, but no tested crystal had a moment on a 4d or 5d metal."}, "notes": ["HSE06, or a U, can also open a gap in a crystal that is really a metal, and an insulator's response then doesn't apply to it.", "The remaining notes are on the crystal's structure and ground state.", "Without a U, r²SCAN can turn an insulating oxide or halide with moments into a metal.", "r²SCAN can give a metal moments that are too large, or that the real one lacks, and can choose the wrong order."], "caution": "Some of these results are doubtful; see the notes after them.", "structure": {"cell": {"a": 5.513, "c": 25.577}, "sites": [["Sr", "4e", 0, 0, 0.1766], ["Sr", "4e", 0, 0, 0.3221], ["Sr", "8h", 0, 0.5, 0.0746], ["Rh", "2a", 0, 0, 0], ["Rh", "4d", 0, 0.5, 0.25], ["Nb", "2b", 0, 0, 0.5], ["O", "4e", 0, 0, 0.0814], ["O", "4e", 0, 0, 0.4203], ["O", "8h", 0, 0.5, 0.1695], ["O", "8i", 0.2091, 0.2091, 0.2498], ["O", "8i", 0.248, 0.248, 0.5]], "relaxed_in": "r²SCAN", "starting_structure": "a guess, made by putting other elements into another crystal's structure, and relaxing or resizing it with learned potentials"}, "values": {"electronic_permittivity": null, "refractive_index": null, "principal_refractive_indices": null, "birefringence": null, "reflectance_below_the_gap": null, "electronic_polarisability_Å3_per_formula_unit": null, "electronic_permittivity_tensor": null, "born_charges_e": null}, "ground_state": {"method": "r²SCAN", "program": "dft", "energy_above_hull_meV_per_atom": 2, "magnetic_order": "ferromagnetic", "kind_of_order_is_decided_in_this_method": false}, "notes_on_the_results": {"notes": ["No permittivity is given. In HSE06 this magnet came out with no gap, or almost none. Its states weren't searched in that functional, so that needn't be the lowest.", "The crystal has no gap in r²SCAN, and a separate run found one of 0.36 eV in HSE06. That gap is from a start with the d or f orbitals filled another way, which ends 7 meV per atom below the usual start, with no atom moved. A run from such a start needn't keep the magnetic order.", "The remaining notes are on the crystal's structure and ground state.", "The crystal's relaxation began in space group I-4 with 28 atoms in the primitive cell, and ended within 0.03 Å of the higher symmetry of space group I-42m.", "The magnetic order is undecided, since the lowest states are too close to rank with confidence.", "The Rh ions lie on a symmetry axis and, by a rough count from the net moment, may have their d level partly filled. Uniform strains that split it led to no clearly lower state, but no run started from a Jahn–Teller distortion that alternates from ion to ion. So r²SCAN could have missed a gap that needs such a distortion, or an order of the orbitals or charges.", "The ground state leaves out spin–orbit coupling, which is strong on Rh, and can change or remove the moments, and with them the order and any gap."]}, "run_times": {"this_property": ["HSE06 single point (28 atoms, 25 k-points, spin-polarised): 13 min on 16 vCPUs (Intel Xeon)."]}}